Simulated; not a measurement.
{"film": "amorphous In–Ga oxide (In:Ga = 1:5)", "defect": "one H in an oxygen vacancy", "series": "Single H atoms in oxygen vacancies in amorphous In–Ga oxide (In:Ga = 1:5), from site to site", "method": "Plane-wave PAW DFT in our DFT code, at the one k-point (¼, ¼, ¼) and at the film's own fixed lattice. r²SCAN found the structures, with the middle of a smooth cutoff at 330 eV in the searches and then at 540 eV. HSE06, DD-PBE0 and HISS are single points at those structures, at 510 eV. DD-PBE0 has 1/ε∞ = 0.298 of exact exchange, by the film's calculated ε∞, and HISS is a double range-separated hybrid. An even number of electrons was relaxed without spin, and then tested for a lower magnetic state in r²SCAN, but in the hybrids only at saddles with a narrow gap. \"HSE06, relaxed\" is no single point, but has each structure converged again in HSE06. At each charge DFT relaxed starting structures about the site, and for a full shell that stayed there a learned potential proposed more. The lowest form at the site was taken, which needn't be the lowest in the cell. Where hops were searched, it then settled, step by step, into any lower minimum that it reaches with its electrons kept, either over less than 0.2 eV or, if that minimum is no hop away, by a way no higher than its lowest hop. Values are for the settled form unless they say otherwise. Only forms with the H on metal were searched, and a hydroxyl beside trapped electrons may lie lower. Further electrons count as the defect's if a metal within 4.2 Å of the H has a good share of them, so their trap may be a new bond beside it. Some starts at −1 moved metals or an O by 1 to 3 Å to make room for one, and how fast such a form arises is unknown. The learned potential followed up only the first round of those starts, and only where that gave a new or lower form. A formation energy has the Fermi level at the conduction edge, counts O from ½O₂ and H from ½H₂ at rest, and has Kumagai and Oba's correction for a charge's images. A level (q/q′) is the Fermi level at which those charges tie. Levels are counted from the same method's conduction edge in the perfect cell, with its atoms at rest, so a negative one is in the gap and a positive one in the band. That edge is at Γ, from a 2×2×2 mesh. Electrons that spread over more than a quarter of the atoms are the band's, and give no value. Atoms' shares and charges, lengths and harmonic wavenumbers are r²SCAN's. A free energy adds the ideal gas and three modes for each atom that comes or goes, and no other change in the film's vibrations or edges. To see whether the glass itself had relaxed, each full shell's form was undone, with any missing O put back in the best of up to 25 holes. A form one hop away wasn't, and may include such a gain. It's the end of one of the lowest few hops, and others may end lower. In, Ga and Zn count as bonded to O within 2.65, 2.35 and 2.5 Å, and to H within 2.45, 2.2 and 2.25. A bond to O is broken or made if it passes that by 0.15 Å on both sides. Coordinates are in Å from the O, the vacant site, the H or the middle of two H.", "film's_making": "The film is modelled by 8 cubic, periodic and stoichiometric cells of 180 atoms, with no surface and no hydrogen of their own. A learned potential cooled each from a melt, at 10 K/ps from 1,900 to 700 K, at no pressure. r²SCAN relaxed the cells to zero pressure, though a cube keeps a shear stress of about 1 GPa, and aged them: it put a vacancy (neutral, and +2) or a proton at each O, or a hydride beside each metal atom, relaxed, undid that and relaxed again, and kept any form that was over 0.04 eV lower with no O–O or metal–metal bond. A wider search can still find lower ones. A sputtered or ALD film isn't made so, and its structure may differ.", "known_errors": "At 34 sites r²SCAN's search was repeated with twice the effort and another seed. Of their 60 forms, 49 kept their energy within 0.05 eV. Seven came out lower, by up to 0.4 eV (about 30% of r²SCAN's gap), and four higher, by up to 0.75. Forms in five compositions were relaxed again in cells eight times as large, in r²SCAN at the lower cutoff and with no new search. Some bare vacancies then gave their electrons to the band, and fell by 0.4 to 1.5 eV (30% of r²SCAN's gap or more), so the small cell can hold forms that a film wouldn't. They were all three neutral ones whose filled level lay within 0.3 eV of the conduction edge, three of 13 from there to 0.7, and seven of nine at +1 within 0.6, but none of 13 deeper forms. With electrons kept at the defect, 39 levels moved by 0.05 eV (root mean square; 4% of that gap), and 81 formation energies by 0.06, but 20 others, in which more than five atoms move over 0.5 Å, by 0.18 (15%). At the same structures, 16 r²SCAN levels differed in VASP by 0.04 eV, and 40 formation energies by 0.07 (root mean squares; 3 and 5% of the gap). From each method's conduction edge, 29 levels lay on average 0.57 eV higher in r²SCAN than in the RPA with G₀W₀'s edge, and 0.40 higher in HSE06 (19 and 14% of G₀W₀'s gap). DD-PBE0's and HISS's differed from the RPA's by 2 and 5% of it (root mean squares), though their gaps are 17% wider. Those tests were made before starts that rearrange the film were added at −1. With about twice the starts, that form's energy then stayed within 0.05 eV at 11 of 16 sites, fell at two, by up to 0.7 eV (about half of r²SCAN's gap), and rose at three, by up to 0.5. In cells eight times as large, 20 forms with two electrons trapped beside one H were relaxed again too. Five of the nine whose filled level lay over r²SCAN's conduction edge or within 0.3 eV of it gave them to the band, but none of 11 deeper ones. With their electrons kept, their levels moved by 0.05 eV (root mean square; 3% of r²SCAN's gap). ", "lab_check": "We found no measured thermodynamic level or formation energy of this defect in an amorphous film, so those and their trends with composition are unchecked. In crystalline ZnO, r²SCAN makes H on an O site a shallow donor, as is observed. Five of hydrogen's harmonic wavenumbers in crystalline ZnO and In₂O₃ were 5.3% from measured ones in r²SCAN (root mean square, with the stretches' anharmonicity taken out), which just misses our bar of 5%. This defect's two were 8% low and 5% high. HSE06's gap of amorphous InGaZnO₄ is 21% under measured ones, and DD-PBE0's and HISS's are 8 to 9% over.", "cell": {"atoms": "In12 Ga60 O108", "side_Å": 12.98, "film's_density_g/cm³": 5.5}, "site": "cell 8, site 99 (InGa2), an O that was chosen at random, apart from its cell's others", "that_O_in_the_perfect_film": {"its_metals_(and_how_many_O_each_has)": "Ga at 1.87 Å (4 O), Ga at 1.89 Å (5 O), In at 2.13 Å (5 O)", "Bader_charge_e": -1.31, "electron's_potential_energy_over_the_mean_at_O_eV": 0.09, "atoms_within_3.5_Å_xyz": "O 0.00 0.00 0.00; Ga -0.55 -0.44 1.73; Ga 0.70 -0.53 -1.67; In -1.09 1.75 -0.53; O 0.08 1.31 -2.31; O -2.26 -1.54 0.46; O -1.31 1.23 2.12; O 1.43 -2.22 -1.11; O 1.05 -0.38 2.69; O -0.74 -1.38 -2.52; Ga -1.89 -2.13 -1.26; O -0.09 3.20 0.79; O -2.96 0.85 -1.19; Ga 2.38 -2.26 0.43; O 2.51 0.09 -2.15; O 3.38 -0.72 0.47"}, "cell's_gap_eV": {"r²SCAN": 1.92, "HSE06": 3.04, "DD-PBE0": 4.22, "HISS": 4.04, "HSE06, relaxed": 3.08}, "calculated_static_permittivity_in_the_correction": 11.8, "charges": [{"charge": "+1", "starting_structures": "28", "hydrogen_is": "H on metal", "hydrogen": [{"nearest_O_Å": 2.49, "its_metals": "Ga at 1.55 Å (3 O)", "Bader_charge_e": -0.41}], "from_the_chosen_site_Å": 0.89, "film's_change": {"furthest_move": "O by 1.29 Å", "move_over_0.5_Å": "7 O and 2 Ga", "bonds_broken": "2 In–O and 6 Ga–O", "bonds_made": "2 In–O and 5 Ga–O"}, "atoms_within_3.5_Å_xyz": "H 0.00 0.00 0.00; Ga -0.27 0.64 1.39; O 1.39 -1.32 -1.59; O -2.40 -0.78 0.35; O -0.74 2.37 0.90; Ga 2.28 -1.40 0.01; O 1.18 -1.98 1.44; Ga -1.95 -1.34 -1.38; O 1.27 0.57 2.43; O -0.98 -0.57 -2.71; Ga 0.76 0.12 -2.84; In -1.31 2.53 -1.06; O 0.13 1.95 -2.44; O -1.54 0.64 2.77; O 3.30 0.13 0.21; O -1.11 -2.95 -1.23", "H's_wavenumbers_cm⁻¹": [1937, 727, 647], "formation_energy_eV": {"r²SCAN": 3.55, "HSE06": 3.54, "DD-PBE0": 4.05, "HISS": 4.02, "HSE06, relaxed": 3.57}, "of_which_the_images'_correction_in_r²SCAN_eV": 0.07, "a_lower_form_one_hop_away": {"hop": "H moves among the metals", "barrier_in_r²SCAN_eV": 0.94, "formation_energy_eV": {"r²SCAN": 3.23, "HSE06": 3.33, "DD-PBE0": 3.87, "HISS": 3.95, "HSE06, relaxed": 3.34}}, "to_add_for_a_free_energy_eV": {"note": "Those two gases can't be in equilibrium together. In H₂, water sets a far lower potential for O, which wasn't calculated."}}, {"charge": "0", "starting_structures": "11, of which 10 gave electrons to the conduction band", "hydrogen_is": "H on metal", "hydrogen": [{"nearest_O_Å": 2.381, "its_metals": "Ga at 1.72 Å (4 O), In at 1.84 Å (4 O)", "Bader_charge_e": -0.43}], "trapped_electrons": {"of_the_highest_filled_level": "In with 4 O has 23% (and gains 0.38 e), Ga with 3 O has 18% (and gains 0.33 e)", "closest_of_those_metals": "In–Ga at 3.26 Å, against 3.51 in the perfect film"}, "from_the_chosen_site_Å": 0.6, "film's_change": {"furthest_move": "O by 2.92 Å", "move_over_0.5_Å": "3 O", "bonds_broken": "1 In–O and 2 Ga–O", "bonds_made": "3 Ga–O"}, "trapped_electrons'_Kohn–Sham_level_eV": {"r²SCAN": -1.64, "HSE06": -2.34, "DD-PBE0": -3.42, "HISS": -3.04, "HSE06, relaxed": -2.23}, "formation_energy_eV": {"r²SCAN": 6.41, "HSE06": 6.37, "DD-PBE0": 6.47, "HISS": 6.87, "HSE06, relaxed": 6.36}}, {"charge": "−1", "starting_structures": "66, of which 25 gave electrons to the conduction band, 3 trapped their charge elsewhere in the film and 3 went to another place or bonding", "hydrogen_is": "H on metal", "hydrogen": [{"nearest_O_Å": 2.387, "its_metals": "Ga at 1.54 Å (3 O), Ga at 2.02 Å (3 O)", "Bader_charge_e": -0.44}], "trapped_electrons": {"of_the_highest_filled_level": "In with 3 O has 23% (and gains 0.72 e), Ga with 3 O has 14% (and gains 0.54 e)", "closest_of_those_metals": "In–Ga at 2.70 Å, against 3.11 in the perfect film"}, "from_the_chosen_site_Å": 1.05, "film's_change": {"furthest_move": "O by 1.11 Å", "move_over_0.5_Å": "2 O", "bonds_broken": "1 In–O and 3 Ga–O", "bonds_made": "2 In–O and 2 Ga–O"}, "atoms_within_3.5_Å_xyz": "H 0.00 0.00 0.00; Ga -0.43 0.47 1.40; Ga 0.49 0.43 -1.91; O 1.29 -1.29 -1.54; O -2.45 -0.72 -0.06; O 1.20 -1.93 1.38; Ga 2.30 -1.37 -0.03; O 1.13 0.57 2.37; O -1.15 2.15 1.67; O -1.70 -0.47 2.41; Ga -2.05 -1.27 -1.80; O -0.85 -0.40 -2.95; O 3.09 0.27 -0.08; In -1.03 2.61 -1.48; O -1.16 -2.83 -1.58", "H's_wavenumbers_cm⁻¹": [1984, 750, 611], "trapped_electrons'_Kohn–Sham_level_eV": {"r²SCAN": -0.75, "HSE06": -1.42, "DD-PBE0": -2.45, "HISS": -2.01, "HSE06, relaxed": -1.46}, "formation_energy_eV": {"r²SCAN": 4.87, "HSE06": 4.5, "DD-PBE0": 4.09, "HISS": 4.46, "HSE06, relaxed": 4.48}, "of_which_the_images'_correction_in_r²SCAN_eV": 0.09, "to_add_for_a_free_energy_eV": {"note": "Those two gases can't be in equilibrium together. In H₂, water sets a far lower potential for O, which wasn't calculated."}}], "level_(+1/−1)_from_the_conduction_edge_eV": {"r²SCAN": 0.66, "HSE06": 0.48, "DD-PBE0": 0.02, "HISS": 0.22, "HSE06, relaxed": 0.46}, "that_level_with_the_lower_forms_one_hop_away_eV": {"r²SCAN": 0.82, "HSE06": 0.59, "DD-PBE0": 0.11, "HISS": 0.25, "HSE06, relaxed": 0.57}, "stable_charge_at_the_conduction_edge,_before_any_hop": {"r²SCAN": "+1", "HSE06": "+1", "DD-PBE0": "+1", "HISS": "+1", "HSE06, relaxed": "+1"}, "those_methods_agree_on_it": true, "formation_energy_of_this_site's_vacancy_with_no_H,_before_any_settling_elsewhere,_by_charge_eV": {"0": {"r²SCAN": 4.23, "HSE06": 4.09, "DD-PBE0": 4.2, "HISS": 4.55, "HSE06, relaxed": 4.1}}, "energy_of_filling_it_from_H₂,_for_each_H,_with_electrons_at_the_conduction_edge_eV": {"from charge 0 to +1": {"r²SCAN": -0.68, "HSE06": -0.55, "DD-PBE0": -0.15, "HISS": -0.52, "HSE06, relaxed": -0.53}}, "notes": ["At charge +1, the film doesn't go back once the defect is undone, but in r²SCAN stays 0.08 eV over where it began.", "At charge 0, the program warns of unconfirmed_state in r²SCAN, HSE06, DD-PBE0, HISS and relaxed HSE06.", "At charge 0, the form given is a separate and much higher structure, and not the lowest charge's form with one electron fewer, so no level is taken from it.", "At charge −1, a start whose charge was trapped further off, and so doesn't count as this defect's, lay 0.3 eV lower in the search."], "note_on_the_runs": "A run of rough relaxations has up to four, with the time of all and the steps of the longest.", "run_times": ["rough r²SCAN relaxations of a search, in our DFT code, 53 runs (180 atoms): 86 to 2,488 s each on 4 vCPUs (AMD EPYC, Intel Xeon).", "relaxations with a learned potential, and not DFT, 2 runs (180 atoms): 8 to 9 s each on one shared H100.", "r²SCAN relaxation and single point, in our DFT code, 5 runs (180 atoms): 181 to 848 s each on 8 vCPUs (AMD EPYC, Intel Xeon).", "single points in HSE06, DD-PBE0, HISS, with the search for lower states, in our DFT code, 4 runs (180 atoms): 41 to 170 s each on one H100.", "HSE06 relaxation and single point, in our DFT code, 4 runs (180 atoms): 24 to 83 s each on one H100.", "r²SCAN force constants by finite differences, in our DFT code, 3 runs (180 atoms): 311 to 409 s each on 8 vCPUs (AMD EPYC, Intel Xeon).", "the molecule O₂ in each method, in our DFT code (2 atoms): 52 s on one H200.", "the molecule H₂ in each method, in our DFT code (2 atoms): 52 s on one H200.", "rough r²SCAN relaxations of a search, in our DFT code (180 atoms): 34 s on 8 vCPUs (AMD EPYC).", "single points in r²SCAN, HSE06, DD-PBE0, HISS, with the search for lower states, in our DFT code (180 atoms): 133 s on one H100.", "single points in HSE06, with the search for lower states, in our DFT code (180 atoms): 40 s on one H100."]}